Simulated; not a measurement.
{"formula": "Ga(IO3)3", "space_group": "P6_3", "property": "point defect", "of": {"defect": "Mg on Ga's site"}, "method": {"name": "DD-RSH-CAM supercell at one k-point, with the atoms held where r²SCAN left them after a search in PBEsol, and corrected for its size", "program": "VASP 6.6.1, with our DFT code for the band gap and the permittivities, and pydefect 0.10.1 for the correction", "known_error": "Four deep acceptors' levels were 0.4 to 1.2 eV deeper than measured."}, "notes": ["Charges from +1 to −1 were calculated, in a supercell of 78 atoms whose images lie 10.6 Å apart. There, at one mean-value k-point, away from Γ, VASP relaxed ten defect structures with PBEsol, and then, with r²SCAN, the best at each charge that the defect held. A relaxation stops, often at its first step in the second functional, once it is predicted to gain under 4 meV more in the first or 8 meV in the second, and that gain is counted. One that runs out of steps may have up to 50 meV left. The size correction (after Kumagai and Oba) uses a static permittivity of 6.7 to 8.8 by axis.", "VASP then ran DD-RSH-CAM on four of the defect's structures and on the perfect cell, with the atoms held. Those are the states that were stable in r²SCAN or might become so, and the hybrid hasn't tested any other charge. The valence-band top is the perfect cell's highest level, moved by r²SCAN's step from its k-point to the true top, and the gap of 6.3 eV is DD-RSH-CAM's by our DFT code. These values leave out spin–orbit coupling, which narrows the ground state's gap by 0.06 eV. DD-RSH-CAM's share of exact exchange falls from 100% at short range to 26% at long range, which is the inverse of the crystal's electronic permittivity, and is half way between at 0.4 Å.", "This Mg has no valence electron left to give once the defect's charge is −1, so at +1 the further holes are on the host's atoms. Only the nearest neighbours are listed, so longer bonds may be left out.", "The remaining notes are on the crystal's structure and ground state.", "The gap in r²SCAN is typically 20 to 30% too narrow, by our tests."], "caution": "Some of these results are doubtful; see the notes after them.", "values": {"host_band_gap_eV": 6.29, "stable_charges": [1, 0, -1], "transition_levels": [{"charges": "+1/0", "above_valence_band_eV": 1.51, "below_conduction_band_eV": 4.78}, {"charges": "0/-1", "above_valence_band_eV": 1.85, "below_conduction_band_eV": 4.44}]}, "structure": {"cell": {"a": 9.128, "c": 5.308}, "sites": [["Ga", "2b", "1/3", "2/3", 0], ["I", "6c", 0.0226, 0.3364, 0.642], ["O", "6c", 0.0482, 0.2207, 0.8928], ["O", "6c", 0.127, 0.5498, 0.7894], ["O", "6c", 0.1915, 0.7128, 0.2283]], "relaxed_in": "r²SCAN", "starting_structure": "a measured one from the Crystallography Open Database"}, "ground_state": {"method": "r²SCAN", "program": "our DFT code", "energy_above_hull_meV_per_atom": 0, "magnetic_order": "none"}, "notes_on_the_results": {"notes": ["As the Fermi level rises through the gap, the defect's charge goes from +1 to 0, then −1. (+1/0) lies 1.51 eV above the valence-band top and 4.78 eV below the conduction-band bottom. (0/−1) lies 1.85 eV above the valence-band top and 4.44 eV below the conduction-band bottom.", "Counting from the valence-band top, the study from r²SCAN's energies, in HSE06's gap of 4.9 eV, has (+1/0) unsettled at 0.44 eV; (0/−1) at 1.32 eV. That puts (0/−1) 3.58 eV below HSE06's conduction-band bottom. That study's energy at a charge of 0 isn't plain r²SCAN's, whose self-interaction tends to spread a carrier. The trapped hole's energy is taken from its orbital, as calculated in the same structure without that carrier.", "At a charge of −1, it has 6 O at 2.05 Å, where Ga had 6 O at 1.97 Å. At a charge of 0, with one unpaired electron and 90% of the atoms' spin on two O, it has 6 O at 2.01 to 2.13 Å, where Ga had 6 O at 1.97 Å. At a charge of +1, it has 6 O at 1.97 to 2.34 Å, where Ga had 6 O at 1.97 Å, and lies 0.3 Å off the site, and one O atom has moved 1.7 Å off its site, and two O have formed a bond of 1.44 Å.", "At a charge of 0, DD-RSH-CAM leaves a force of 1.8 eV/Å, net of any in the perfect cell, on an atom, so that state might gain up to some tenths of an eV by relaxing. With self-interaction taken out, the study in r²SCAN traps a hole 1.32 eV from the valence-band top, at a charge of 0. Methods can differ by half an eV or more on such a carrier, even on one structure.", "In the study in r²SCAN, the last hole at a charge of +1 is bound hardly more deeply, if at all, than one that traps itself in the perfect crystal, which gains 0.68 eV with its self-interaction avoided. So it may belong or pass to the host, and that charge may not be stable. In our tests on nine oxides of Zn, Cd or main-group metals, DD-RSH-CAM's gap was always wider than the measured one, by 0.7 eV on average. So this gap may be too wide, and levels may lie nearer one edge or both than is given."]}, "run_times": {"this_property": ["Our DFT code, r²SCAN DFPT permittivity and Born charges with their ground state (26 atoms, 45 k-points, further k-points of its own for the field's response): 22 s on 16 vCPUs (AMD EPYC).", "Our DFT code, RPA@r²SCAN dielectric matrix at one q-point with its ground state (26 atoms, 2 k-points, 1,598 empty bands, 150 eV screening cutoff): 63 s on 16 vCPUs (AMD EPYC).", "Our DFT code, DD-RSH-CAM single point (26 atoms, 16 k-points): 48 s on 16 vCPUs (AMD EPYC).", "Our DFT code, DD-RSH-CAM's screened stand-in single point with band energies (26 atoms, 16 k-points, bands at 2 k-points): 1.8 min on 16 vCPUs (AMD EPYC).", "Our DFT code, r²SCAN single point (26 atoms, 45 k-points): 16 s on 4 vCPUs (AMD EPYC).", "Our DFT code, HSE06 single point with band energies (26 atoms, 16 k-points, bands at 2 k-points): 63 s on 16 vCPUs (AMD EPYC).", "Our DFT code, r²SCAN single point with band energies (26 atoms, 96 k-points, bands at 4 k-points): 23 s on 4 vCPUs (AMD EPYC).", "Our DFT code, r²SCAN DFPT Γ-point phonons, permittivity and Born charges with their ground state (26 atoms, 45 k-points, further k-points of its own for the field's response): 76 s on 16 vCPUs (AMD EPYC).", "pydefect, finite-size charge corrections, 18 runs: 2 to 3 s each on 4 vCPUs, summing to 41 s.", "Its runs, timed or not, include those on the perfect crystal, and the semilocal search for the defect's structures."]}}